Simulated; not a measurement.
{"formula": "Ca3Ti2O7", "space_group": "Cmc2_1", "property": "point defect", "of": {"defect": "Nb on Ti's site"}, "method": {"name": "r²SCAN supercell at one k-point, searched from several starting structures in PBEsol, relaxed in VASP, given its energies by single points in our DFT code, corrected for its size, and set against HSE06's band edges", "program": "VASP 6.6.1 for the supercells' structures, with our DFT code for their energies, our DFT code for the band edges and the permittivity, and pydefect 0.10.1 for the correction", "known_error": "Twenty donors' levels were 0.15 eV from measured ones on average, but the seven deeper than 0.1 eV were 0.4 off and the worst 1.4; formation energies were 0.5 eV off for Schottky and Frenkel pairs, nearly all in halides, and a like calculation of neutral oxygen vacancies was 0.8 eV off. All those tests but the oxygen vacancies' had VASP's energies for the supercells, and not our DFT code's. The cells weren't relaxed again in our DFT code, which would usually change the energies only slightly."}, "notes": ["Charges from +1 to −1 were calculated, in a supercell of 96 atoms whose images lie 10.9 Å apart. There, at one mean-value k-point, away from Γ, VASP relaxed eight defect structures with PBEsol, and then, with r²SCAN, the best at each charge that the defect held. A relaxation stops, often at its first step in the second functional, once it is predicted to gain under 4 meV more in the first or 8 meV in the second, and that gain is counted. One that runs out of steps may have up to 50 meV left. The size correction (after Kumagai and Oba) uses a static permittivity of 25 to 100 by axis.", "Only the nearest neighbours are listed, so longer bonds may be left out. In such a compound of Ti, HSE06's gap may be too wide as well as too narrow, and the levels' depths err with it. The edges' error also passes into the formation energies of charged states, and of those with a shallow or localised carrier.", "The remaining notes are on the crystal's structure and ground state.", "The gap in r²SCAN is typically 20 to 30% too narrow, by our tests."], "caution": "Some of these results are doubtful; see the notes after them.", "structure": {"cell": {"a": 19.385, "b": 5.406, "c": 5.451}, "sites": [["Ca", "4a", 0, 0.2462, 0], ["Ca", "8b", 0.1876, 0.2415, 0.0761], ["Ti", "8b", 0.0996, 0.2499, 0.5438], ["O", "4a", 0, 0.3215, 0.5516], ["O", "8b", 0.0843, 0.0388, 0.2446], ["O", "8b", 0.1121, 0.4601, 0.824], ["O", "8b", 0.1976, 0.1861, 0.5164]], "relaxed_in": "r²SCAN", "starting_structure": "a calculated one from the Materials Project"}, "values": {"host_band_gap_eV": 4.06, "stable_charges": [1, 0], "further_charges_may_be_stable": true, "transition_levels": [{"charges": "+1/0", "above_valence_band_eV": null, "below_conduction_band_eV": null}], "formation_energy_with_fermi_level_at_valence_band_top_eV": {"+1": -3.65, "0": null}, "formation_energy_with_fermi_level_in_mid_gap_eV": -1.62, "growth_for_these_energies": {"favours_the_defect": "most", "chemical_potentials_from_elements_at_0_K_eV": {"Nb": -0.45, "Ti": -2.02}, "in_equilibrium_with": ["the phases into which the crystal would decompose, in its place", "solid Ca₂TiO₄ (structure by analogy)", "solid CaNb₂O₄ from the Materials Project", "solid Ca₄Nb₂O₉ from the Materials Project"]}, "unpaired_electrons": {"+1": 0, "0": 1}}, "ground_state": {"method": "r²SCAN", "program": "our DFT code", "energy_above_hull_meV_per_atom": 11, "magnetic_order": "none"}, "notes_on_the_results": {"notes": ["Aligned by the mean electrostatic potential, HSE06's valence-band top lies 0.70 eV below r²SCAN's, and its conduction-band bottom 0.47 eV above r²SCAN's, whose gap is 2.89 eV with the supercell's settings. Unless it is said below, a deep level stays put while those edges move, so its depth changes by that edge's shift.", "The formation energies and levels are from single points in our DFT code with r²SCAN, at the same k-point, on the structures that VASP relaxed: the perfect cell's and the defect's at a charge of +1, and also as the trapped electron distorts it. The elements' energies are our DFT code's too, as the chemical potentials are. The structures, the spins and the orbitals that decide which states count are VASP's. So are r²SCAN's own gap and band edges above.", "It isn't known whether the defect can turn negative.", "At a charge of +1, it has 6 O at 1.99 Å, where Ti had 6 O at 1.92 to 2.01 Å. At a charge of 0 the defect has the localised electron. 39% of its orbital is on one Ti, with 40% in all on four more Ti and 6% on one Nb, up to 5.4 Å away. The first Ti's 6 bonds to O, of 1.90 to 2.02 Å, change by between −0.02 and +0.07 Å.", "These energies put the crystal 11 meV per atom above its competing phases of other formulas, which is within the functional's error, so it is taken as level with them, which narrows the chemical potentials' range or fixes them.", "Where Nb has a partly filled d or f shell, its levels are less sure, since r²SCAN misplaces such a shell. At a charge of −1 the extra electrons spread widely from each of the search's usual starting structures that settled in PBEsol, whose conduction band lies too low. So four distorted starting structures were relaxed again at a k-point where that band lies 0.19 eV higher. None gave a settled structure with those electrons localised in the gap. A DX centre isn't ruled out.", "These further numbers aren't settled. The distortion that traps the electron costs 0.64 eV, so that its light would peak at 3.33 eV.", "At a charge of 0 the electron is loosely trapped. In our tests such ones came out up to 1.1 eV deeper than in HSE06, so that charge's energy and levels aren't settled.", "These numbers aren't settled, and are only for information. With the Fermi level at the valence-band top, the formation energy came out at 0.32 eV at a charge of 0. A localised carrier's energy is from an orbital of the distorted cell without it, and moves with its band edge from r²SCAN to HSE06. Counted from the valence-band top, the runs put the level (+1/0) at 3.97 eV.", "O₂ is taken as no richer than at 1000 K and 1 bar, and all else is at 0 K. With the Fermi level less than 3.65 eV above the valence-band top its energy is below zero, so it would form until it had pushed the Fermi level back."]}, "run_times": {"this_property": ["Our DFT code, r²SCAN single point, 4 runs: from 16 s (24 atoms, 36 k-points) to 69 s (96 atoms, 1 k-point, charged cell) on 4 vCPUs, summing to 3.5 min.", "Our DFT code, HSE06 single point with band energies (24 atoms, 36 k-points, bands at 3 k-points): 1.9 min on 16 vCPUs (AMD EPYC).", "Our DFT code, r²SCAN single point with band energies, 2 runs (24 atoms, 72 k-points): 28 s (bands at 4 k-points) and 44 s (bands at 14 k-points) on 4 vCPUs.", "Our DFT code, r²SCAN DFPT Γ-point phonons, permittivity and Born charges with their ground state (24 atoms, 75 k-points, further k-points of its own for the field's response): 2.0 min on 16 vCPUs (AMD EPYC).", "pydefect, finite-size charge corrections, 15 runs: 2 to 4 s each on 4 vCPUs, summing to 42 s.", "Its runs, timed or not, include those on the perfect crystal, and any on an element, but not those behind its hull of competing phases."]}}